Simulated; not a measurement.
{"fragment": "SiHOH", "formula": "SiH2O", "face": "Mo(110)", "about": "Part of a network of reactions for the thermal atomic layer deposition of Mo on itself. The slab was cut from the crystal at rev-vdW-DF2's lattice (a = 3.149 Å), and is 6.7 Å thick, with its lowest 50% of atoms held. In rev-vdW-DF2's tests of this slab with Cl, CO and an adatom, a finer k-mesh than the energies' moved an energy of adsorption by up to 0.03 eV (1.5%), a wider cell (where the site was the same) by 0.02 eV (0.8%), and more held layers by 0.02 eV (0.9%), where the percentages are of those energies' mean size. ", "method": "Plane-wave PAW DFT. rev-vdW-DF2 made the structures and vibrations, from starts that learned potentials proposed, and r²SCAN+rVV10, optB88-vdW and RPBE are single points on those structures. optB88-vdW is close kin to rev-vdW-DF2, so their agreement shows little, and RPBE has no dispersion, so it binds large fragments too weakly. A star marks what is adsorbed. Each fragment is alone in its cell on a clean face, where a film that grows is crowded and rough. Energies are electronic, with no zero-point energy unless they say so. The slab is Mo64, with its lowest 32 atoms held, in a cell of 1.12 nm² by 22.5 Å, with a dipole correction. Its k-mesh is 2×2 shifted for structures and 3×3 for energies, which are extrapolated from a Gaussian smearing of 0.2 eV. Each energy had a search for lower electronic states. rev-vdW-DF2's also tested for a magnet, and the other methods have spin only where it found one. Free molecules and solids were relaxed in rev-vdW-DF2 too, in cells and meshes of their own, and each method has one cutoff for them and the slab. Atoms count as bonded within 1.22 times the sum of their covalent radii plus 0.1 Å, and hollows of different stacking aren't told apart. Wavenumbers are with the slab held still, so by the reduced mass the stretch of a bond to one of its atoms is too low, by up to about half where that atom is much the lighter.", "search": "The learned potential PET-MAD relaxed 40 starts, which were made by docking it at random sites. It then tried 16 changes to the lowest. Another learned potential relaxed 96 more starts. DFT relaxed 4 of the proposed structures.", "known_errors": ["Against 9 binding energies of H, O and small molecules on Ru, Rh and Ir, derived from measurements, the mean absolute error was 0.33 eV (29% of the mean size) in rev-vdW-DF2, 0.49 (43%) in r²SCAN+rVV10, 0.33 (29%) in optB88-vdW and 0.29 (25%) in RPBE. In rev-vdW-DF2, all of them were too strong. RPBE's error is mostly that of NH₃ and two alkanes, which it binds too weakly or not at all. In rev-vdW-DF2, 7 differences between them of over 0.2 eV (0.61 on average) were 25% off, and 100% had the right sign. So rev-vdW-DF2 missed our pass mark (0.2 eV and 25%, with differences under 50% off and 85% right in sign). Trends between faces are barely tested. No measured case had a halogen, a precursor or a large ligand, or was on Mo or a compound.", "A random 75 early fragments were searched again, about three times as hard and from another seed. In rev-vdW-DF2 that found a state over 0.1 eV lower (3% of a mean formation energy) in 6 of them, by at most 0.8 eV. The larger ones among them had had about 50 to 65 starts on PET-MAD, where later ones have 112."], "first_starts_that_became_something_else_on_PET-MAD": {"SiOH* + H*": 17, "OH* + H* + Si*": 1}, "formation_energy_eV": {"reaction": "H2O(g) + SiH4(g) → SiHOH* + 2 H2(g)", "rev-vdW-DF2": -2.6, "r²SCAN+rVV10": -2.83, "optB88-vdW": -2.51, "RPBE": -2.03, "range": "0.80 eV, 32% of their mean size (0.32 eV without RPBE)", "signs": "agree"}, "in_rev-vdW-DF2": {"bonded": "Si to 4 Mo; H to 1 Mo", "bonds_to_the_slab_Å": {"Si3–Mo(s)": [2.46, 2.46, 2.88, 2.89], "H4–Mo(s)": [1.84]}, "own_bonds_Å": {"O1–H2": 0.97, "O1–Si3": 1.66, "Si3–H4": 1.7}, "bader_charge_e": -0.39, "bader_charges_e": {"O1": -1.37, "H2": 0.57, "Si3": 0.94, "H4": -0.53}, "work_function_eV": {"clean": 4.84, "with_it": 4.72}, "d_band_centre_of_the_bonded_atoms_when_clean_eV": -0.21, "largest_move_of_a_slab_atom_Å": 0.06, "wavenumbers_cm-1": "44 125 143 240 262 284 298 801 875 1092 1539 3708", "poses_and_their_eV_above_it_on_the_structures_mesh": [["Si to 4 Mo; H to 1 Mo", 0.0], ["Si to 4 Mo; H to 1 Mo", 0.18], ["O to 2 Mo; Si to 3 Mo", 0.44], ["O to 1 Mo; Si to 3 Mo; H to 1 Mo", 0.55]], "structure_Å": "O1 0.00 0.00 3.53; H2 -0.52 -0.72 3.93; Si3 0.01 0.02 1.87; H4 1.02 1.39 1.87; Mo(s) -0.91 -1.30 0.02; Mo(s) -1.82 1.29 0.05; Mo(s) 1.84 -1.29 0.05; Mo(s) 0.96 1.35 0.04"}, "run_times": ["a search for a fragment's poses with the learned potential PET-MAD (68 atoms): 125 s on 16 vCPUs (AMD EPYC).", "relaxations with a learned potential, and not DFT (68 atoms): 18 s on one shared H100.", "rev-vdW-DF2 relaxation of a slab, 5 runs (64 to 68 atoms): 29 to 90 s each on 16 vCPUs (AMD EPYC).", "rev-vdW-DF2 single point on a slab, with a search for lower electronic states, 3 runs (64 to 68 atoms): 19 to 335 s each on 16 vCPUs (AMD EPYC).", "r²SCAN+rVV10 single point on a slab, with a search for lower electronic states, 2 runs (64 to 68 atoms): 123 to 140 s each on 16 vCPUs (AMD EPYC).", "optB88-vdW single point on a slab, with a search for lower electronic states, 2 runs (64 to 68 atoms): 37 to 82 s each on 16 vCPUs (AMD EPYC).", "RPBE single point on a slab, with a search for lower electronic states, 2 runs (64 to 68 atoms): 32 to 51 s each on 16 vCPUs (AMD EPYC).", "rev-vdW-DF2 force constants of an adsorbate by finite differences in the DFT code (68 atoms): 412 s on 16 vCPUs (AMD EPYC)."]}